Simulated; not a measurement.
{"formula": "LiCoO2", "space_group": "R-3m", "property": "the volume at which its energy is least, and the bulk modulus", "method": {"name": "AFQMC on the volume, starting from the crystal as relaxed in r²SCAN+U (U = 2.3 eV on Co)", "program": "Our DFT code; VASP 6.6.1", "in_general": "Auxiliary-field quantum Monte Carlo (AFQMC), without a constraint, in a supercell of up to 168 electrons, carried to the infinite crystal by Hartree–Fock and the random-phase approximation (RPA). It takes three volumes, without vibrations. For twelve simple crystals its volumes lay 0.9% above the measurements in Goldzak et al. (2022) on average, and r²SCAN's 1.2%. Its bulk moduli missed by 2% (at most 8%), and r²SCAN's by 3%. Our DFT code does the random walk, with harder atomic datasets than a ground state's, at their own cutoff. VASP gives Hartree–Fock and the RPA. Our own scripts choose the supercells, extrapolate in the basis and the k-mesh, and add the parts."}, "structure": {"cell": {"a": 2.807, "c": 14.002}, "sites": [["Li", "3a", 0, 0, 0], ["Co", "3b", 0, 0, 0.5], ["O", "6c", 0, 0, 0.2398]], "relaxed_in": "r²SCAN+U (U = 2.3 eV on Co)", "starting_structure": "a measured one from the Crystallography Open Database"}, "values": {"volume_by_AFQMC_in_Å³_per_atom": null, "correction_by_AFQMC_to_the_volume_in_%": null, "bulk_modulus_by_AFQMC_in_GPa": null}, "notes_on_the_results": {"notes": ["Our DFT code calculated the energy by auxiliary-field quantum Monte Carlo (AFQMC) at 7.21, 7.96 and 8.80 Å³ per atom, in a supercell of 12 atoms at one k-point, with a basis made from PBEsol's orbitals. VASP carried it to the infinite crystal by the random-phase approximation (RPA) on Hartree–Fock orbitals. The cell's shape changes as it does under a slight pressure in r²SCAN+U. At each volume, r²SCAN+U relaxed the atoms.", "Volume by AFQMC: no value, since the walk, which has no constraint, lost its mean phase in this supercell, so that its energy may be off by more than its error. The three energies give 8.0 ± 0.1 Å³ per atom and a bulk modulus of 155 ± 19 GPa, which are too unsure to count as values.", "From the smallest volume to the largest, AFQMC's energy changes by −15 meV per atom, and r²SCAN+U's by −6. Of AFQMC's, Hartree–Fock gives −40, the RPA's correlation 77 and the walk −52. The walks' noise in that change is 4 meV per atom."]}, "run_times": {"this_calculation": ["Our DFT code, PBEsol ground state (4 atoms, 108 k-points): 2 s on 4 vCPUs (Intel Xeon).", "Our DFT code, r²SCAN+U relaxation in a fixed cell, 5 runs (4 atoms, 1,323 k-points): from 8 s (1 step) to 15 s (3 steps) on 4 vCPUs (Intel Xeon), summing to 61 s.", "Our DFT code, free-projection AFQMC energy with its PBEsol orbitals, 3 runs (12 atoms, 1 k-point, 66 correlated electrons, 215 orbitals): from 8.6 min (statistical error of 3.5 meV per atom) to 17 min (statistical error of 1.8 meV per atom) on 32 vCPUs (AMD EPYC), summing to 35 min."]}}